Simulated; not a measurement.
{"formula": "NiAl", "space_group": "Pm-3m", "property": "relaxed structure and ground state", "method": {"name": "revPBE", "program": "dft", "in_general": "The crystal is relaxed with density functional theory in a plane-wave PAW code, using revPBE, a GGA functional, with spin. DFT starts from a learned potential's guess (PET-MAD or PET-OMat) where that lies near the starting structure, and from the starting structure too where the guess goes far. A few collinear magnetic orders are tried wherever a moment survives, and the relaxation keeps the starting symmetry unless such an order lowers it. All this is at 0 K, for perfectly ordered crystals, without zero-point energy, spin–orbit coupling, a Hubbard U or long-range dispersion forces."}, "values": {"volume_Å3_per_atom": 12.32, "density_g_per_cm3": 5.77, "formation_energy_eV_per_atom": -0.641, "band_gap_eV": 0.0, "magnetic_order": "none"}, "structure": {"cell": {"a": 2.91}, "sites": [["Ni", "1a", 0, 0, 0], ["Al", "1b", 0.5, 0.5, 0.5]], "relaxed_in": "revPBE", "starting_structure": "a measured one from the Crystallography Open Database", "before_relaxation": {"space_group": "Pm-3m", "cell": {"a": 2.881}, "sites": [["Ni", "1a", 0, 0, 0], ["Al", "1b", 0.5, 0.5, 0.5]]}}, "measured": ["Measured at an unlisted temperature: a = 2.881 Å (Wyckoff, Crystal Structures, volume 1, 1963; COD 9008802). The relaxed volume is 3.0% larger."], "notes_on_the_results": {"notes": ["Relaxed NiAl: space group Pm-3m, 2 atoms in the primitive cell, 12.32 Å³ per atom, 5.77 g/cm³", "Neighbours: Ni has 8 Al at 2.52 Å and 6 Ni at 2.91 Å. Al has 8 Ni at 2.52 Å and 6 Al at 2.91 Å.", "Formation energy: −0.641 eV per atom, from ferromagnetic fcc Ni (space group Fm-3m) and fcc Al (space group Fm-3m).", "Magnetism: no moments. No lower state came from starting with parallel spins.", "Band gap (revPBE): none, so it is a metal. The density of states at the Fermi level, averaged over about 0.1 eV, is 0.43 per eV per atom."]}, "run_times": {"this_calculation": ["revPBE single point, 4 runs (2 atoms): from 1 s (500 k-points, spin-polarised) to 2 s (2,000 k-points, spin-polarised, light settings) on 4 vCPUs (AMD EPYC), summing to 5 s.", "revPBE relaxation, 2 runs (2 atoms): 4 s (3,456 k-points, 5 steps) and 5 s (8,788 k-points, 4 steps) on 4 vCPUs (AMD EPYC).", "revPBE single point with band energies (2 atoms, 2,048 k-points, bands at 288 k-points): 1 s on 4 vCPUs (AMD EPYC).", "Together these used 60 vCPU-seconds."]}}